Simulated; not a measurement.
{"formula": "SiP2O7", "space_group": "P2_1/c", "property": "phonon spectrum", "method": {"name": "harmonic phonons by finite displacements in r²SCAN", "program": "The DFT code for the forces and phonopy 4.13 for the interpolation, with our own scripts for the force constants and sums", "known_error": "In our tests of r²SCAN on insulators without moments, the highest optical frequency at Γ, without any longitudinal shift, was typically 1.3% from the measured one (91 crystals) and the entropy at 298 K 1.2% (62), with nine in ten within about 6 and 4%, but one soft polar mode was 30% too low."}, "notes": ["The force constants are from frozen waves at 8 distinct wavevectors, on a superlattice that is at least 8 Å across.", "The LO–TO splitting is from Born charges and ε∞ found by perturbation theory with r²SCAN.", "The optical frequencies at Γ are without the shift of the longitudinal modes.", "On a superlattice under 10 Å across the displacements may be off by 5% or more, since it has few of the long waves on which they rest.", "The sums over the modes are given whether or not the crystal survives to each temperature, and leave out anharmonicity and thermal expansion.", "An instability between the calculated wavevectors could be missed, as could a weak one to a uniform strain.", "The Debye temperature is that of a Debye spectrum with the same mean frequency, and can lie far from the usual one, which rests on the sound waves.", "The dispersion's lines are in the reciprocal axes of the conventional cell, and run from Γ up to the wave that doubles the primitive cell. A point with * is interpolated, which is least sure for the lowest branches, and can make a real mode imaginary. At ζ = 0 the longitudinal modes have their shift for that direction. On a superlattice under 10 Å across, a low mode with * can be off by half or more, as one was in our test of HfVGe.", "Wavevectors q are in the reciprocal axes of the conventional cell.", "The remaining notes are on the crystal's structure and ground state.", "The gap in r²SCAN is typically 20 to 30% too narrow, by our tests."], "caution": "The crystal's structure or ground state is in some doubt; see the notes after the results.", "values": {"has_imaginary_modes": false, "highest_frequency_cm-1": 1309, "optical_frequencies_at_gamma_cm-1": [159, 161, 188, 193, 223, 242, 249, 267, 278, 297, 300, 329, 329, 342, 353, 372, 374, 378, 405, 418, 430, 438, 440, 462, 463, 484, 504, 512, 527, 528, 540, 551, 556, 562, 584, 606, 610, 630, 655, 684, 704, 743, 746, 1011, 1019, 1062, 1068, 1100, 1105, 1119, 1128, 1152, 1168, 1169, 1179, 1182, 1294], "highest_longitudinal_frequency_at_gamma_cm-1": 1309, "frequencies_at_zone_boundary_cm-1": {"q = (0, 1/2, 0)": [115, 115, 123, 123, 183, 183, 199, 199, 226, 226, 276, 276, 305, 305, 324, 324, 349, 349, 377, 377, 394, 394, 424, 424, 445, 445, 473, 473, 492, 492, 514, 514, 530, 530, 567, 567, 584, 584, 609, 609, 644, 644, 729, 729, 744, 744, 1018, 1018, 1066, 1066, 1115, 1115, 1137, 1137, 1153, 1153, 1177, 1177, 1302, 1302], "q = (0, 0, 1/2)": [138, 138, 163, 163, 185, 185, 199, 199, 242, 242, 261, 261, 285, 285, 321, 321, 327, 327, 355, 355, 404, 404, 422, 422, 443, 443, 486, 486, 506, 506, 523, 523, 532, 532, 553, 553, 585, 585, 609, 609, 659, 659, 698, 698, 766, 766, 1047, 1047, 1061, 1061, 1106, 1106, 1134, 1134, 1157, 1157, 1177, 1177, 1289, 1289], "q = (1/2, 0, 0)": [141, 174, 178, 179, 212, 228, 231, 240, 259, 263, 276, 278, 287, 318, 326, 329, 338, 347, 356, 356, 368, 376, 402, 416, 416, 418, 456, 464, 477, 491, 496, 508, 510, 540, 556, 577, 577, 596, 614, 638, 642, 674, 691, 705, 764, 773, 976, 982, 1104, 1106, 1109, 1113, 1123, 1138, 1146, 1152, 1179, 1185, 1241, 1307], "q = (1/2, 1/2, 0)": [145, 145, 194, 194, 228, 228, 252, 252, 267, 267, 283, 283, 298, 298, 308, 308, 329, 329, 354, 354, 389, 389, 400, 400, 429, 429, 438, 438, 484, 484, 494, 494, 522, 522, 563, 563, 602, 602, 608, 608, 684, 684, 697, 697, 761, 761, 980, 980, 1105, 1105, 1114, 1114, 1120, 1120, 1158, 1158, 1169, 1169, 1284, 1284], "q = (1/2, 0, 1/2)": [146, 146, 192, 192, 208, 208, 231, 231, 248, 248, 278, 278, 290, 290, 346, 346, 353, 353, 369, 369, 380, 380, 396, 396, 410, 410, 442, 442, 479, 479, 504, 504, 546, 546, 564, 564, 585, 585, 605, 605, 669, 669, 713, 713, 747, 747, 1011, 1011, 1087, 1087, 1115, 1115, 1127, 1127, 1166, 1166, 1180, 1180, 1265, 1265], "q = (1/2, 1/2, 1/2)": [151, 151, 185, 185, 223, 223, 225, 225, 261, 261, 281, 281, 288, 288, 311, 311, 337, 337, 368, 368, 386, 386, 410, 410, 423, 423, 447, 447, 463, 463, 502, 502, 542, 542, 549, 549, 600, 600, 609, 609, 667, 667, 729, 729, 737, 737, 1015, 1015, 1083, 1083, 1114, 1114, 1120, 1120, 1155, 1155, 1192, 1192, 1270, 1270], "q = (0, 1/2, 1/2)": [157, 157, 162, 162, 187, 187, 194, 194, 241, 241, 272, 272, 298, 298, 300, 300, 349, 349, 364, 364, 377, 377, 422, 422, 454, 454, 466, 466, 507, 507, 511, 511, 536, 536, 567, 567, 575, 575, 632, 632, 632, 632, 695, 695, 783, 783, 1026, 1026, 1062, 1062, 1108, 1108, 1147, 1147, 1151, 1151, 1181, 1181, 1290, 1290]}, "dispersion_cm-1": {"(ζ, 0, 0)": {"ζ = 0": [0, 0, 0, 159, 161, 188, 193, 224, 242, 249, 267, 280, 297, 300, 329, 341, 342, 353, 372, 374, 378, 406, 417, 430, 440, 462, 463, 481, 504, 511, 527, 528, 540, 551, 556, 562, 568, 584, 606, 616, 647, 655, 684, 704, 743, 763, 1015, 1019, 1062, 1068, 1100, 1105, 1119, 1152, 1168, 1169, 1179, 1181, 1294, 1299], "ζ = 1/4*": [105, 115, 158, 181, 189, 200, 207, 230, 240, 266, 276, 279, 282, 300, 308, 321, 338, 339, 358, 379, 393, 394, 424, 432, 444, 445, 447, 478, 485, 496, 509, 523, 534, 554, 558, 562, 566, 588, 591, 610, 657, 666, 683, 710, 762, 764, 991, 997, 1090, 1094, 1105, 1108, 1124, 1145, 1153, 1168, 1170, 1178, 1272, 1303], "ζ = 1/2": [141, 174, 178, 179, 212, 228, 231, 240, 259, 263, 276, 278, 287, 318, 326, 329, 338, 347, 356, 356, 368, 376, 402, 416, 416, 418, 456, 464, 477, 491, 496, 508, 510, 540, 556, 577, 577, 596, 614, 638, 642, 674, 691, 705, 764, 773, 976, 982, 1104, 1106, 1109, 1113, 1123, 1138, 1146, 1152, 1179, 1185, 1241, 1307]}, "(0, ζ, 0)": {"ζ = 0": [0, 0, 0, 159, 161, 188, 195, 223, 242, 253, 267, 278, 297, 304, 329, 329, 342, 362, 372, 374, 381, 405, 429, 438, 440, 462, 463, 471, 484, 512, 525, 528, 540, 541, 556, 562, 562, 584, 606, 610, 630, 657, 704, 743, 744, 746, 1011, 1029, 1062, 1068, 1100, 1119, 1125, 1128, 1168, 1169, 1171, 1182, 1294, 1309], "ζ = 1/4*": [64, 67, 110, 144, 165, 176, 198, 201, 239, 270, 271, 274, 299, 303, 310, 339, 340, 359, 369, 370, 396, 401, 423, 432, 446, 451, 469, 472, 486, 507, 510, 524, 531, 536, 563, 564, 572, 594, 596, 614, 634, 653, 713, 739, 744, 746, 1013, 1025, 1063, 1068, 1106, 1118, 1129, 1131, 1157, 1169, 1175, 1177, 1297, 1307], "ζ = 1/2": [115, 115, 123, 123, 183, 183, 199, 199, 226, 226, 276, 276, 305, 305, 324, 324, 349, 349, 377, 377, 394, 394, 424, 424, 445, 445, 473, 473, 492, 492, 514, 514, 530, 530, 567, 567, 584, 584, 609, 609, 644, 644, 729, 729, 744, 744, 1018, 1018, 1066, 1066, 1115, 1115, 1137, 1137, 1153, 1153, 1177, 1177, 1302, 1302]}, "(0, 0, ζ)": {"ζ = 0": [0, 0, 0, 159, 161, 188, 193, 223, 242, 249, 267, 279, 297, 300, 329, 332, 342, 353, 374, 375, 378, 417, 424, 430, 440, 441, 462, 463, 504, 510, 527, 528, 540, 551, 556, 562, 571, 584, 606, 610, 655, 684, 687, 704, 743, 754, 1019, 1062, 1068, 1077, 1100, 1105, 1119, 1142, 1152, 1169, 1175, 1179, 1286, 1294], "ζ = 1/4*": [73, 88, 122, 153, 185, 188, 197, 210, 238, 252, 267, 272, 285, 295, 313, 328, 347, 350, 356, 369, 384, 413, 424, 428, 433, 447, 472, 481, 506, 507, 516, 527, 539, 541, 547, 563, 568, 587, 604, 626, 664, 670, 678, 704, 754, 764, 1027, 1060, 1064, 1070, 1100, 1108, 1123, 1142, 1156, 1160, 1176, 1180, 1286, 1292], "ζ = 1/2": [138, 138, 163, 163, 185, 185, 199, 199, 242, 242, 261, 261, 285, 285, 321, 321, 327, 327, 355, 355, 404, 404, 422, 422, 443, 443, 486, 486, 506, 506, 523, 523, 532, 532, 553, 553, 585, 585, 609, 609, 659, 659, 698, 698, 766, 766, 1047, 1047, 1061, 1061, 1106, 1106, 1134, 1134, 1157, 1157, 1177, 1177, 1289, 1289]}}, "density_of_states": {"bin_width_cm-1": 100, "percent_of_modes": [1, 8, 14, 14, 13, 14, 8, 5, 0, 1, 5, 14, 3, 0]}, "mean_frequency_cm-1": 588, "mean_frequency_by_element_cm-1": {"Si": 487, "P": 668, "O": 579}, "debye_temperature_of_the_mean_frequency_K": 1127, "widest_gap_cm-1": 193, "branch_groups": [{"branches": 46, "range_cm-1": [0, 783], "kinetic_energy_percent": {"O": 69, "P": 18, "Si": 13}}, {"branches": 12, "range_cm-1": [976, 1192], "kinetic_energy_percent": {"O": 74, "P": 25}}, {"branches": 2, "range_cm-1": [1238, 1309], "kinetic_energy_percent": {"O": 66, "P": 34}}], "zero_point_energy_meV_per_atom": 109.3, "vibrational_free_energy_meV_per_atom": {"50 K": 109, "100 K": 109, "200 K": 105, "298 K": 96, "600 K": 42, "1000 K": -80}, "vibrational_entropy_J_per_K_mol_atoms": {"50 K": 0.2, "100 K": 1.5, "200 K": 6.1, "298 K": 10.9, "600 K": 23.3, "1000 K": 34.6}, "isochoric_heat_capacity_J_per_K_mol_atoms": {"50 K": 0.7, "100 K": 3.6, "200 K": 10.0, "298 K": 14.3, "600 K": 20.6, "1000 K": 23.1}, "isochoric_specific_heat_at_298_K_J_per_g_K": 0.707, "mean_on_site_force_constant_N_per_m": {"Si": 459, "P": 1052, "O": 429}, "rms_displacement_along_one_axis_at_298_K_Å": {"Si": 0.054, "P": 0.05, "O": 0.07}, "rms_displacement_along_one_axis_at_0_K_Å": {"Si": 0.04, "P": 0.035, "O": 0.052}, "rms_displacement_by_axis_at_298_K_Å": {"Si": {"a": 0.051, "b": 0.057, "c": 0.055}, "P": {"a": 0.049, "b": 0.051, "c": 0.05}, "O": {"a": 0.07, "b": 0.069, "c": 0.071}}}, "measured": ["Measured on SiP2O7 (cubic, Pa-3): highest zone-centre phonon 1234 cm⁻¹ (polycrystal, Ag mode, Raman spectroscopy)."], "structure": {"cell": {"a": 4.307, "b": 7.156, "c": 6.294, "beta": 103.78}, "sites": [["Si", "2a", 0, 0, 0], ["P", "4e", 0.3871, 0.1117, 0.6833], ["O", "2d", 0.5, 0, 0.5], ["O", "4e", 0.1495, 0.5107, 0.2626], ["O", "4e", 0.2359, 0.207, 0.0913], ["O", "4e", 0.3102, 0.6433, 0.639]], "relaxed_in": "r²SCAN", "starting_structure": "a calculated one from the Materials Project"}, "ground_state": {"method": "r²SCAN", "program": "dft", "energy_above_hull_meV_per_atom": 63, "magnetic_order": "none"}, "notes_on_the_results": {"notes": ["The zone's boundary is listed only where a wave doubles the cell. The softest mode there has 62% of its kinetic energy on O, 23% on P and 15% on Si.", "The remaining notes are on the crystal's structure and ground state.", "The crystal lies 63 meV per atom above another structure of this formula, a measured one (COD 8103663) in space group P2_1/c too but with its atoms arranged differently."]}, "run_times": {"this_property": ["r²SCAN single point, 37 runs (20 atoms, 48 k-points): 11 to 14 s each on 4 vCPUs (AMD EPYC), summing to 7.6 min.", "r²SCAN single point, 108 runs (40 atoms, 24 k-points): 5 to 13 s each on 16 vCPUs (AMD EPYC), summing to 17 min.", "r²SCAN DFPT permittivity and Born charges with their ground state (20 atoms, 48 k-points, further k-points of its own for the field's response): 11 s on 16 vCPUs (AMD EPYC).", "phonopy, phonon spectrum and thermal properties from given force constants (20 atoms): 8 s on 4 vCPUs (AMD EPYC).", "phonopy, phonon density of states from given force constants (20 atoms): 4 s on 4 vCPUs (AMD EPYC).", "phonopy, phonon dispersion from given force constants (20 atoms): 3 s on 4 vCPUs (AMD EPYC).", "Together these used 5.0 vCPU-hours."]}}